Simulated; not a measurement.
{"step": "Al(N(CH3)2)F* → Al(N(CH3)2)* + F*", "face": "NiAl(100)", "about": "Part of a network of reactions for the thermal atomic layer deposition of NiAl on itself. The slab was cut from the crystal at rev-vdW-DF2's lattice (a = 2.881 Å), and is 8.6 Å thick, with its lowest 57% of atoms held and Al outermost. In rev-vdW-DF2 its surface energy is 26% above that of the lowest face that was tried, (110), at chemical potentials midway between those of the film's equilibria with its two neighbouring solids. In rev-vdW-DF2's tests of this slab with Cl, CO and an adatom, a finer k-mesh than the energies' moved an energy of adsorption by up to 0.02 eV (1.4%), a wider cell (where the site was the same) by 0.007 eV (0.4%), and more held layers by 0.03 eV (1.9%), where the percentages are of those energies' mean size.", "method": "Plane-wave PAW DFT in our DFT code. rev-vdW-DF2 made the structures and vibrations, from starts that learned potentials proposed, and r²SCAN+rVV10, optB88-vdW and RPBE are single points on those structures. optB88-vdW is close kin to rev-vdW-DF2, so their agreement shows little, and RPBE has no dispersion, so it binds large fragments too weakly. A star marks what is adsorbed. Each fragment is alone in its cell on a clean face, where a film that grows is crowded and rough. Energies are electronic, with no zero-point energy unless they say so. The slab is Al48Ni36, with its lowest 48 atoms held, in a cell of 1.00 nm² by 27.5 Å, with a dipole correction. Its k-mesh is 2×2 shifted for structures and 3×3 shifted for energies, which are extrapolated from a Gaussian smearing of 0.2 eV. Each energy had a search for lower electronic states. rev-vdW-DF2's also tested for a magnet, and the other methods have spin only where it found one. Wavenumbers are with the slab held still, so by the reduced mass the stretch of a bond to one of its atoms is too low, by up to about half where that atom is much the lighter. Reactants and products are each at their lowest found, and apart, from runs that aren't among those timed here. Atoms count as bonded within 1.22 times the sum of their covalent radii plus 0.1 Å, and hollows of different stacking aren't told apart.", "search": "The learned potential PET-MAD began 18 scans and 40 guesses with the bonds half made, and refined the lowest, which it also tried at 24 other places. Another learned potential climbed from 32 copies of the lowest tops. DFT tried 3 of the lowest paths, and a lower one may exist. Moves between sites and conformers are taken to be faster than the step. One calculator jumped between all these structures, which is the likely cause of any warning on its trajectory's energy.", "known_errors": ["Against 15 barriers of small molecules on Ru, Rh, Ir and NiAl, derived from measurements (three are those of functionals that match molecular beams, one of them RPBE), the mean absolute error was 0.41 eV (46% of the mean size) in rev-vdW-DF2, 0.50 (55%) in r²SCAN+rVV10, 0.35 (39%) in optB88-vdW and 0.16 (18%) in RPBE. On average rev-vdW-DF2 put the 7 from the gas 0.56 eV (77%) too low, the 5 splittings on the surface 0.29 eV (31%) too low and the 3 recombinations 0.28 eV (22%) too high. In rev-vdW-DF2, 29 differences between them of over 0.2 eV (0.87 on average) were 58% off, and 86% had the right sign. So rev-vdW-DF2 missed our pass mark (0.2 eV and 25%, with differences under 50% off and 85% right in sign). RPBE met it. Trends between faces are barely tested. No measured case had a halogen, a precursor or a large ligand, or was on Mo or a silicide.", "In all 26 whole reactions that were checked against tabulated enthalpies (of metal halides, carbonyls and RuO₄), all four methods put the way from the gaseous precursor to the film too far uphill, by a mean 1.6 to 1.9 eV a molecule (47% to 57% of the mean size). Their spread doesn't show this error, and how it's shared among the steps is unknown.", "A random 162 steps were searched again on PET-MAD alone, about three times as hard and from another seed. In rev-vdW-DF2 its top was over 0.1 eV lower (about 14% of a typical barrier) in 24, and that much higher in 11. Only 10 of the lower ones were converged saddles that lead to the products, and those were at most 0.5 eV lower.", "As a test of the program alone, VASP made r²SCAN+rVV10 single points on the same structures for 1099 steps of smaller fragments without spin. Its barriers differed from our DFT code's by a mean 0.004 eV (0.6% of their mean size), and by at most 0.03."], "outcome": "The top is a saddle that was converged on DFT's forces, with a negative curvature along its mode. DFT relaxations from its two sides gave the structures before and after it. Those could stop at 0.05 eV/Å, so either may be a shelf and no true minimum.", "top_above_the_reactants_eV": {"rev-vdW-DF2": 0.55, "r²SCAN+rVV10": 0.61, "optB88-vdW": 0.53, "RPBE": 0.72, "range": "0.19 eV, 32% of their mean size (0.08 eV without RPBE)"}, "reaction_energy_eV": {"rev-vdW-DF2": 0.01, "r²SCAN+rVV10": -0.03, "optB88-vdW": 0.02, "RPBE": 0.08, "range": "0.11 eV, of values near zero (0.05 eV without RPBE)", "signs": "too near zero to tell"}, "rates": {"about": "By transition-state theory, at kT/h over the highest in free energy of the top and the two sides, with no tunnelling, diffusion or count of equivalent paths. Where two fragments meet, a constant is per site, and is to be multiplied by both coverages. The adsorbate's atoms vibrate harmonically on a rigid slab, with imaginary modes and those under 50 cm⁻¹ raised to that, which understates the entropy of what is loosely bound.", "°C": [200, 300, 400], "forward": {"rev-vdW-DF2_zero_point_change_to_the_top_eV": -0.02, "rev-vdW-DF2_prefactor_over_the_top_at_300_°C_per_s": "1.3e+12", "log10_rate_constant_per_s": {"rev-vdW-DF2": [6.5, 7.5, 8.2], "r²SCAN+rVV10": [5.8, 6.9, 7.7], "optB88-vdW": [6.6, 7.6, 8.3], "RPBE": [4.7, 6.0, 6.9], "range": [1.9, 1.6, 1.4], "range_without_RPBE": [0.8, 0.7, 0.6]}}, "backward": {"rev-vdW-DF2_zero_point_change_to_the_top_eV": 0.0, "rev-vdW-DF2_prefactor_over_the_top_at_300_°C_per_s": "1.8e+12", "log10_rate_constant_per_s": {"rev-vdW-DF2": [6.6, 7.6, 8.3], "r²SCAN+rVV10": [5.5, 6.7, 7.5], "optB88-vdW": [6.8, 7.8, 8.5], "RPBE": [5.6, 6.8, 7.6], "range": [1.3, 1.1, 1.0], "range_without_RPBE": [1.3, 1.1, 1.0]}}}, "in_rev-vdW-DF2": {"apart": {"Al(N(CH3)2)F*": "Al to 4 Al; N to 1 Al", "Al(N(CH3)2)*": "Al to 4 Al; N to 1 Al", "F*": "F to 1 Al"}, "along_the_path": {"before": {"eV_against_the_top_on_the_structures_mesh": -0.34, "parting_Al1–F11_Å": 1.92, "bonded": "Al to 4 Al; N to 1 Al; F to 1 Al"}, "top": {"eV_against_the_top_on_the_structures_mesh": 0.0, "parting_Al1–F11_Å": 3.33, "bonded": "Al to 4 Al; N to 1 Al; F to 1 Al"}, "after": {"eV_against_the_top_on_the_structures_mesh": -0.46, "parting_Al1–F11_Å": 4.55, "bonded": "Al to 4 Al; N to 1 Al; F to 1 Al"}}, "at_the_top": {"bonds_to_the_slab_Å": {"Al1–Al(s)": [2.5, 2.6, 2.87, 3.13], "N6–Al(s)": [2.02], "F11–Al(s)": [1.76]}, "own_bonds_Å": {"Al1–N6": 2.02, "C2–N6": 1.49, "N6–C7": 1.48}, "bader_charge_e": "not given, as its basins were doubtful", "work_function_eV": {"clean": 4.22, "with_it": 3.79}, "largest_move_of_a_slab_atom_Å": 0.22, "wavenumbers_cm-1": "95i 105 121 132 150 176 206 227 236 256 291 328 427 461 485 879 1007 1074 1087 1132 1199 1384 1412 1417 1434 1435 1450 2893 2898 2948 2951 2998 3046", "structure_Å": "Al1 0.00 0.00 1.81; C2 2.66 -0.04 2.90; H3 3.69 0.34 2.92; H4 2.65 -1.04 2.44; H5 2.31 -0.14 3.95; N6 1.78 0.89 2.15; C7 1.79 2.18 2.87; H8 2.81 2.60 2.90; H9 1.44 2.04 3.91; H10 1.13 2.91 2.39; F11 -0.98 3.17 1.54; Al(s) 2.16 0.93 0.17; Al(s) -1.93 0.17 0.07; Al(s) 0.64 -1.66 0.05; Al(s) -0.36 2.54 0.02"}}, "run_times": ["a search for a fragment's poses with the learned potential PET-MAD (95 atoms): 584 s on 16 vCPUs (AMD EPYC).", "a search for a step's saddles with the learned potential PET-MAD (95 atoms): 875 s on 16 vCPUs (Intel Xeon).", "rev-vdW-DF2 search for a saddle and its ends in our DFT code, with the learned potential PET-MAD choosing the steps (95 atoms): 841 s on 16 vCPUs (Intel Xeon).", "rev-vdW-DF2 relaxation of a slab in our DFT code (84 atoms): 53 s on 16 vCPUs (Intel Xeon).", "rev-vdW-DF2 single point on a slab in our DFT code, with a search for lower electronic states, 3 runs (84 to 95 atoms): 37 to 256 s each on 16 vCPUs (AMD EPYC, Intel Xeon).", "r²SCAN+rVV10 single point on a slab in our DFT code, with a search for lower electronic states, 2 runs (84 to 95 atoms): 130 to 187 s each on 16 vCPUs (AMD EPYC).", "optB88-vdW single point on a slab in our DFT code, with a search for lower electronic states, 2 runs (84 to 95 atoms): 36 to 73 s each on 16 vCPUs (AMD EPYC, Intel Xeon).", "RPBE single point on a slab in our DFT code, with a search for lower electronic states, 2 runs (84 to 95 atoms): 44 to 77 s each on 16 vCPUs (Intel Xeon).", "searches for saddles and their ends with a learned potential, and not DFT (95 atoms): 20 s on one shared H100.", "rev-vdW-DF2 force constants of an adsorbate by finite differences in our DFT code, 2 runs (95 atoms): 449 to 1,213 s each on 16 vCPUs (AMD EPYC, Intel Xeon)."]}